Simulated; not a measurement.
{"formula": "MgMo2O7", "space_group": "P2_1/c", "property": "infrared spectrum", "method": {"name": "r²SCAN, from the harmonic vibrations at Γ and the Born charges", "program": "dft", "known_error": "In our tests of r²SCAN on 200 measured infrared and Raman lines of 41 crystals, half of the frequencies were within 1.6% and nine in ten within 7%, soft ones worst, but no intensity was compared with a measurement."}, "notes": ["By symmetry, the optical modes are 30Ag + 30Bg, seen in Raman spectra alone; and 29Au + 28Bu, seen in infrared spectra alone.", "The lines are at their harmonic, transverse frequencies. Stability away from Γ wasn't calculated. Only some are described one by one, mostly the strongest. Intensities are areas, averaged over directions and for a mole of the formula as it's written. A relative one has the largest as 100, and is null where symmetry forbids the line. Brackets give the direction of the field that is absorbed. Only the main shares of the kinetic energy are given.", "The remaining notes are on the crystal's structure and ground state.", "In a wide-gap oxide of Ti, V, Nb, Ta, Mo or W, the gap in r²SCAN is typically 0 to 15% below the measured edge of absorption, by our tests."], "caution": "Some of these results are doubtful; see the notes after them.", "structure": {"cell": {"a": 8.139, "b": 5.707, "c": 15.036, "beta": 114.98}, "sites": [["Mg", "4e", 0.0145, 0.1273, 0.4101], ["Mo", "4e", 0.2468, 0.6262, 0.3633], ["Mo", "4e", 0.2915, 0.134, 0.1276], ["O", "4e", 0.1103, 0.6134, 0.2388], ["O", "4e", 0.1391, 0.1342, 0.565], ["O", "4e", 0.1769, 0.6303, 0.5966], ["O", "4e", 0.1945, 0.1085, 0.9217], ["O", "4e", 0.1975, 0.619, 0.9089], ["O", "4e", 0.3533, 0.1753, 0.2495], ["O", "4e", 0.4928, 0.6274, 0.3908]], "relaxed_in": "r²SCAN", "starting_structure": "a measured one from the Crystallography Open Database"}, "values": {"infrared_active_lines": 57, "strongest_line_cm-1": 794, "its_intensity_km_per_mol": 1476, "total_intensity_km_per_mol": 7199, "highest_polar_longitudinal_frequency_cm-1": 1032, "lines": [{"frequency_cm-1": 32, "symmetry": "Bu (⊥ b)", "relative_intensity": 0, "raman_active": false, "kinetic_energy": "Mo 57%, O 37%", "motion": "shifts Mo₂O₇ groups"}, {"frequency_cm-1": 381, "symmetry": "Bu (⊥ b)", "relative_intensity": 38, "raman_active": false, "kinetic_energy": "O 55%, Mg 40%", "motion": "bends Mo₂O₇ groups"}, {"frequency_cm-1": 794, "symmetry": "Bu (⊥ b)", "relative_intensity": 100, "raman_active": false, "kinetic_energy": "O 82%, Mo 18%", "motion": "stretches Mo–O antisymmetrically"}, {"frequency_cm-1": 800, "symmetry": "Au (∥ b)", "relative_intensity": 18, "raman_active": false, "kinetic_energy": "O 83%, Mo 16%", "motion": "stretches Mo–O antisymmetrically"}, {"frequency_cm-1": 846, "symmetry": "Bu (⊥ b)", "relative_intensity": 83, "raman_active": false, "kinetic_energy": "O 85%", "motion": "stretches Mo–O antisymmetrically"}, {"frequency_cm-1": 847, "symmetry": "Au (∥ b)", "relative_intensity": 15, "raman_active": false, "kinetic_energy": "O 83%, Mo 17%", "motion": "stretches Mo–O antisymmetrically"}, {"frequency_cm-1": 889, "symmetry": "Au (∥ b)", "relative_intensity": 40, "raman_active": false, "kinetic_energy": "O 82%, Mo 18%", "motion": "stretches Mo–O antisymmetrically"}, {"frequency_cm-1": 933, "symmetry": "Au (∥ b)", "relative_intensity": 16, "raman_active": false, "kinetic_energy": "O 82%, Mo 18%", "motion": "stretches Mo–O antisymmetrically"}, {"frequency_cm-1": 964, "symmetry": "Bu (⊥ b)", "relative_intensity": 51, "raman_active": false, "kinetic_energy": "O 84%, Mo 16%", "motion": "stretches Mo–O antisymmetrically"}, {"frequency_cm-1": 1031, "symmetry": "Bg", "relative_intensity": null, "raman_active": true, "kinetic_energy": "O 85%", "motion": "stretches Mo–O"}], "all_absorbing_lines_cm-1": [32, 36, 50, 75, 76, 88, 96, 103, 114, 129, 146, 151, 160, 166, 167, 195, 209, 238, 239, 268, 269, 276, 279, 290, 293, 303, 308, 310, 319, 324, 331, 337, 343, 344, 348, 366, 367, 381, 393, 411, 413, 433, 468, 794, 800, 846, 847, 884, 889, 933, 935, 951, 964, 1001, 1002, 1007, 1011], "their_relative_intensities": [0, 0, 0, 0, 0, 0, 0, 0, 0, 0, 1, 0, 0, 0, 1, 2, 2, 1, 0, 0, 5, 7, 1, 6, 2, 1, 6, 2, 4, 0, 3, 1, 9, 1, 5, 3, 12, 38, 0, 2, 3, 13, 1, 100, 18, 83, 15, 3, 40, 16, 7, 12, 51, 2, 3, 4, 0]}, "ground_state": {"method": "r²SCAN", "program": "dft", "energy_above_hull_meV_per_atom": 6, "magnetic_order": "none"}, "notes_on_the_results": {"notes": ["The second strongest line, at 846 cm⁻¹, is 83% as strong as the strongest, so a small error could make them change places.", "The Born charges, as means over directions and each element's atoms, are 2.92 for Mg, 4.00 for Mo and −1.56 for O."]}, "run_times": {"this_property": ["r²SCAN DFPT Γ-point phonons, permittivity and Born charges with their ground state (40 atoms, 18 k-points): 34 min on 16 vCPUs (AMD EPYC)."]}}